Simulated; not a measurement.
{"film": "amorphous In–Ga oxide (In:Ga = 2:1)", "defect": "an oxygen vacancy", "method": "Plane-wave PAW DFT in VASP 6.6.1, with the potentials In_d, Ga_d_GW, Zn, O and H, at 450 eV, in a periodic amorphous cell of about 72 metal atoms, made self-consistent at the one k-point (¼, ¼, ¼). Each run begins with a rough one in PBEsol, which in a charged cell gives a BRMIX warning, as it starts from neutral atoms. Every run is a single point at a structure that r²SCAN relaxed in our DFT code, in a cell that a learned potential had quenched. A defect's structure is a minimum from a search about one site. It needn't be the lowest there, nor its charge the stable one. The cell has one defect for about 100 O, and a uniform background cancels any charge. Its O are matched to the perfect film's by the least movement, which also names any vacant site, and a distance from the defect is from the nearest of that site and its H. r²SCAN and LAK are meta-GGAs, and HSE06 is a screened hybrid. A hyperfine coupling, as ESR or ENDOR sees it, is between the cell's one unpaired electron and a nucleus, with the atoms at rest, scalar relativity and no spin–orbit coupling. It has an isotropic (Fermi contact) part and a dipolar one, and its principal values include both. The core's polarisation is included for O, and left out for the metals. The nuclear g-factors are 5.586 for ¹H, −0.758 for ¹⁷O, 1.231 for ¹¹⁵In, 1.344 for ⁶⁹Ga and 0.350 for ⁶⁷Zn, from PySCF's table. An atom's spin is that within its own sphere, so the atoms' spins add up to less than one, and H's small sphere holds only about 37% of a neutral H atom's. The spread is the share of the atoms over which the spin lies, by the participation ratio of their spins' sizes. The pattern's standard deviation is that in field of all the ESR lines together, resolved splittings included, from the couplings of all the cell's In, Ga and H, taken as those isotopes, over all directions, at a g of 2 and in a much greater field. It isn't one line's width, and where one nucleus gives most of it, ESR may see separate lines. In, Ga and Zn count as bonded to O within 2.65, 2.35 and 2.5 Å, and to H within 2.45, 2.2 and 2.25, and H to O within 1.3.", "film's_making": "The film is modelled by 8 cubic, periodic and stoichiometric cells of 180 atoms, with no surface and no hydrogen of their own. A learned potential cooled each from a melt, at 10 K/ps from 1,900 to 700 K, at no pressure. r²SCAN relaxed the cells to zero pressure, though a cube keeps a shear stress of about 1 GPa, and aged them: it put a vacancy (neutral, and +2) or a proton at each O, or a hydride beside each metal atom, relaxed, undid that and relaxed again, and kept any form that was over 0.04 eV lower with no O–O or metal–metal bond. A wider search can still find lower ones. A sputtered or ALD film isn't made so, and its structure may differ.", "known_errors": "Such a form is almost never the stable one, and many sites have none. Of about 2,100, 99% lay over the mean of the two neighbouring charges in HSE06, and a neutral H atom by 1.7 to 3.2 eV. In eight small radicals in r²SCAN, each element's largest principal values were on average within 3% of those of PySCF with all electrons. In another, whose spin lies in a p orbital of O, r²SCAN's isotropic part there was 50% too large, and HSE06's 4%. At a Zn with spin in its d shell, the core's term that is left out can exceed the isotropic coupling. In six defects' cells in r²SCAN, four k-points moved the largest isotropic coupling by at most 3%, though in three the gap closed, so a larger cell, which wasn't tried, might not hold the electron so. LAK's and HSE06's values are at r²SCAN's structure, and would differ at their own. No second code has repeated a film.", "lab_check": "Against the largest principal values at ten nuclei, of interstitial Zn in ZnSe, H in CaF₂, muonium in MgO and the radicals ZnH, GaO and InO, HSE06's median miss was 5%, with eight within 30%, which passes our bars of 15% and three quarters. r²SCAN's was 5%, and LAK's 6%. But the only Ga and In among them, in GaO and InO, were 46 and 68% too small in HSE06, 30 and 44% in r²SCAN, and 10 and 12% in LAK. We found no measured coupling of a vacancy, or in a film.", "series": "Hyperfine couplings: oxygen vacancies in amorphous In–Ga oxide (In:Ga = 2:1)", "cell": {"name": "cell 4, site 80", "atoms_with_no_defect": "In48 Ga24 O108", "side_Å": 13.19, "film's_density_g/cm³": 6.44}, "charge": "+1", "metals_about_the_vacant_site_in_the_perfect_film": "In2Ga", "atoms_within_4_Å_of_the_defect_or_described_below,_by_their_numbers_in_this_cell,_xyz_in_Å": "the vacant site: 0.00 0.00 0.00; In 17: 1.51 -0.84 0.92; Ga 65: 0.59 1.54 -1.12; In 33: -1.70 0.14 1.05; O 101: -1.16 1.64 -0.42; O 112: 2.07 0.43 -0.70; O 83: 0.69 -2.76 0.48; O 143: -2.81 -1.21 -0.13; O 78: -1.48 -1.72 2.14; O 107: 2.18 1.26 2.01; O 160: 1.28 2.99 -0.16; O 129: 0.43 1.58 -2.90; In 14: -1.84 -2.99 0.52; O 121: -0.70 2.67 2.27; O 165: -2.47 0.34 -2.80; In 7: 3.18 2.16 0.32; O 81: 1.49 -2.75 -2.30; O 132: 3.34 -1.99 0.05; In 23: -2.88 -1.63 -2.15; O 178: -3.14 1.11 2.16; O 128: 2.52 -1.38 2.75; In 18: 1.24 2.84 3.05", "about_this_form": ["This form is a minimum in r²SCAN, but not in HSE06. Relaxing it in HSE06 in our DFT code led to another structure, with a move of 1.0 Å and a formation energy about 0.2 eV lower. All values here, HSE06's included, are at r²SCAN's structure.", "In r²SCAN this form's highest filled level lies over the conduction edge or within 0.6 eV of it, so in a larger cell the band may take its electrons.", "The perfect film here is a lower form of the cell, to which the search for this defect led."], "electrons": "one more than O²⁻, OH⁻, H⁻ and H₂ need", "spin's_spread": {"r²SCAN": 0.076, "LAK": 0.065, "HSE06": 0.056}, "atom_with_the_most_spin_in_its_sphere": {"r²SCAN": "In 17", "LAK": "In 17", "HSE06": "In 17"}, "nuclei,_which_are_any_H_and_the_atoms_with_the_most_spin_or_contact_density": [{"nucleus": "¹¹⁵In of atom 17", "neighbours": "O at 2.13, 2.13, 2.15, 2.33 and 2.46 Å; nearest metal Ga at 2.93 Å", "from_the_defect_Å": 1.96, "in_the_perfect_film": "O at 2.06, 2.14, 2.16, 2.17, 2.26 and 2.65 Å; nearest metal Ga at 2.96 Å", "moved_from_there_Å": 0.32, "spin_in_s,_p_and_d": {"r²SCAN": "0.063 0.040 0.008", "LAK": "0.069 0.047 0.007", "HSE06": "0.076 0.043 0.009"}, "isotropic_coupling_MHz": {"r²SCAN": 1939, "LAK": 1974, "HSE06": 2147}, "principal_values_MHz": {"r²SCAN": [1890, 1892, 2035], "LAK": [1917, 1918, 2086], "HSE06": [2092, 2093, 2255]}}, {"nucleus": "¹¹⁵In of atom 33", "neighbours": "O at 2.06, 2.10, 2.16 and 2.16 Å; nearest metal In at 3.18 Å", "from_the_defect_Å": 2.01, "in_the_perfect_film": "O at 2.05, 2.08, 2.12, 2.19 and 2.30 Å; nearest metal Ga at 3.12 Å", "moved_from_there_Å": 0.21, "spin_in_s,_p_and_d": {"r²SCAN": "0.053 0.033 0.007", "LAK": "0.056 0.037 0.006", "HSE06": "0.062 0.034 0.008"}, "isotropic_coupling_MHz": {"r²SCAN": 1628, "LAK": 1573, "HSE06": 1745}, "principal_values_MHz": {"r²SCAN": [1590, 1593, 1703], "LAK": [1528, 1533, 1659], "HSE06": [1701, 1705, 1827]}}, {"nucleus": "¹⁷O of atom 112", "neighbours_(and_how_many_O_each_metal_has)": "Ga at 1.90 Å (4 O), In at 2.13 Å (5 O), In at 2.29 Å (6 O)", "from_the_defect_Å": 2.23, "in_the_perfect_film": "In at 2.09 Å (5 O), In at 2.11 Å (5 O), In at 2.17 Å (6 O)", "moved_from_there_Å": 0.8, "spin_in_s,_p_and_d": {"r²SCAN": "0.005 0.045 0.000", "LAK": "0.005 0.049 0.000", "HSE06": "0.006 0.047 0.000"}, "isotropic_coupling_MHz": {"r²SCAN": -46.8, "LAK": -48.5, "HSE06": -49.5}, "principal_values_MHz": {"r²SCAN": [-38.0, -38.1, -64.4], "LAK": [-39.7, -39.9, -66.0], "HSE06": [-39.7, -39.9, -69.0]}}, {"nucleus": "¹⁷O of atom 78", "neighbours_(and_how_many_O_each_metal_has)": "Ga at 1.82 Å (4 O), In at 2.09 Å (6 O), In at 2.16 Å (4 O)", "from_the_defect_Å": 3.12, "in_the_perfect_film": "Ga at 1.82 Å (4 O), In at 2.07 Å (6 O), In at 2.19 Å (5 O)", "moved_from_there_Å": 0.11, "spin_in_s,_p_and_d": {"r²SCAN": "0.008 0.040 0.000", "LAK": "0.008 0.045 0.000", "HSE06": "0.009 0.041 0.000"}, "isotropic_coupling_MHz": {"r²SCAN": -68.9, "LAK": -72.0, "HSE06": -74.9}, "principal_values_MHz": {"r²SCAN": [-60.8, -61.0, -84.8], "LAK": [-63.7, -63.9, -88.6], "HSE06": [-66.1, -66.5, -92.1]}}, {"nucleus": "¹¹⁵In of atom 7", "neighbours": "O at 2.13, 2.13, 2.16, 2.16, 2.29 and 2.43 Å; nearest metal Ga at 3.02 Å", "from_the_defect_Å": 3.85, "in_the_perfect_film": "O at 2.09, 2.09, 2.11, 2.15 and 2.20 Å; nearest metal Ga at 3.16 Å", "moved_from_there_Å": 0.21, "spin_in_s,_p_and_d": {"r²SCAN": "0.004 0.000 0.001", "LAK": "0.003 0.000 0.001", "HSE06": "0.004 0.000 0.001"}, "isotropic_coupling_MHz": {"r²SCAN": 125, "LAK": 97, "HSE06": 115}, "principal_values_MHz": {"r²SCAN": [124, 125, 126], "LAK": [96, 97, 99], "HSE06": [114, 115, 116]}}, {"nucleus": "¹¹⁵In of atom 18", "neighbours": "O at 2.04, 2.10, 2.11 and 2.14 Å; nearest metal Ga at 3.38 Å", "from_the_defect_Å": 4.35, "in_the_perfect_film": "O at 2.08, 2.10, 2.10 and 2.16 Å; nearest metal Ga at 3.37 Å", "moved_from_there_Å": 0.07, "spin_in_s,_p_and_d": {"r²SCAN": "0.004 0.001 0.000", "LAK": "0.003 0.001 0.000", "HSE06": "0.004 0.001 0.000"}, "isotropic_coupling_MHz": {"r²SCAN": 125, "LAK": 92, "HSE06": 111}, "principal_values_MHz": {"r²SCAN": [123, 124, 127], "LAK": [91, 92, 94], "HSE06": [110, 110, 113]}}], "ESR_pattern's_standard_deviation_mT": {"whole": {"r²SCAN": 262.0, "LAK": 260.3, "HSE06": 285.3}, "without_the_nucleus_that_adds_most": {"r²SCAN": 170.4, "LAK": 163.3, "HSE06": 181.1}}, "run_times": ["r²SCAN single point with spin, and hyperfine couplings, in VASP (179 atoms): 2,081 s on 16 vCPUs (AMD EPYC).", "LAK single point with spin, and hyperfine couplings, in VASP (179 atoms): 2,183 s on 16 vCPUs (Intel Xeon).", "HSE06 single point with spin, and hyperfine couplings, in VASP (179 atoms): 3,609 s on 32 vCPUs (AMD EPYC)."]}